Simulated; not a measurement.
{"formula": "Cr5B2P", "space_group": "I4/mcm", "property": "surface energy and work function", "of": {"face": "(1 0 1)", "termination": "half a plane of P, with Cr at 0.29 Å beneath it as cut"}, "method": {"name": "r²SCAN on a slab", "program": "dft"}, "notes": ["The cut leaves half of one plane on each side, and a face that ends in a whole plane can have very different values.", "The slab is bare and stoichiometric. A learned potential (PET-OMat) chose its cut and starting positions, from which r²SCAN relaxed it.", "The remaining notes are on the crystal's structure and ground state.", "r²SCAN puts the magnetic metals Cr, Fe and Co too low in energy beside many of their compounds, so one that has been made can seem unstable, most of all where that element is among its competing phases.", "r²SCAN can give a metal moments that are too large, or that the real one lacks, and can choose the wrong order."], "caution": "Some of these results are doubtful; see the notes after them.", "values": {"surface_energy_J_per_m2": null, "work_function_eV": null}, "structure": {"cell": {"a": 5.594, "c": 10.284}, "sites": [["Cr", "4c", 0, 0, 0], ["Cr", "16l", 0.171, 0.671, 0.138], ["B", "8h", 0.3835, 0.8835, 0], ["P", "4a", 0, 0, 0.25]], "relaxed_in": "r²SCAN", "starting_structure": "a calculated one from the Materials Project", "slab": {"atoms": 96, "thickness_A": 14.7, "surface_cell": {"a": 5.59, "b": 11.71, "gamma": 90.0}}}, "ground_state": {"method": "r²SCAN", "program": "dft", "energy_above_hull_meV_per_atom": 11, "magnetic_order": "ferrimagnetic", "kind_of_order_is_decided_in_this_method": false}, "notes_on_the_results": {"notes": ["The slab, or the cell that it's set against, may not have kept the crystal's state of spins and orbitals. So its figures are unreliable, and none is given as a value.", "The cut breaks 42.8 Cr–Cr (2.51 to 2.99 Å), 24.4 Cr–B (2.17 to 2.24 Å) and 15.3 Cr–P (2.37 to 2.57 Å) bonds per nm², for the two new faces together.", "The remaining notes are on the crystal's structure and ground state.", "The magnetic order is undecided, since the lowest states are too close to rank with confidence."], "on_the_method": {"known_error": "None applies, since it gives no value."}}, "run_times": {"this_property": ["The learned potential PET-OMat, first guess at the structure, which DFT may not use (16 atoms): 11 s on 4 vCPUs (AMD EPYC).", "The learned potential PET-OMat, screening and relaxations of candidate slabs, 3 runs (at most 96 atoms): from 61 s (1 face) to 3.0 min (13 faces) on 16 vCPUs, summing to 5.3 min.", "r²SCAN relaxation in a fixed cell, 6 runs (spin-polarised, cell with vacuum): from 57 s (32 atoms, 49 k-points, 6 steps) to 29 min (96 atoms, 28 k-points, 16 steps) on 16 vCPUs (AMD EPYC), summing to 58 min.", "r²SCAN single point, 11 runs (spin-polarised): from 50 s (32 atoms, 100 k-points, cell with vacuum) to 10 min (96 atoms, 50 k-points, cell with vacuum) on 16 vCPUs (AMD EPYC), summing to 31 min.", "Together these used 25 vCPU-hours.", "These runs were for 6 cuts of its faces together."]}}